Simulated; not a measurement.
{"formula": "CsGaCr2O8", "space_group": "P-3m1", "property": "orbital make-up of the electronic states", "method": {"name": "r²SCAN, with Löwdin's projections of the states", "program": "our DFT code", "known_error": "In our tests on 61 crystals, our DFT code and VASP agreed within 0.05 eV on a centre and 1 point on a share nine times in ten, but another choice of orbitals often changes a share by 10 to 60% of itself, and typically moves a centre by 0.1 eV, or by 0.3 for an early metal's d and 0.7 for a metal's p."}, "notes": ["Our DFT code projects the states on free atoms' orbitals, made orthogonal by Löwdin's method, and our own script averages over energy, so counts and shares are approximate.", "A shell's centre is the mean energy of the middle 80% of its filled states, over all its element's atoms, and its marks are the means around their 10% and 90% points. Its count includes its share of the bonds, so a formally empty shell has one too.", "What a shell has below the lowest energy that is counted, as in the 2s bands of N, O and F, is left out, so its count can be short.", "Energies are from the valence-band top, and states are counted down to −12 eV, or −17 for Cs 5p and Ga 4s. A shell may have gaps between its marks, so its centre is a mean and needn't be a level. Weight in a distant band can pull a mark far out, and the centre too.", "The shares of the highest filled and the lowest empty state are means over any states that are degenerate with them. Those within 0.3 eV can differ, since a flatter band nearby can outweigh that state.", "The rest of the states lies in shells that aren't named, such as most elements' outer s, or in no orbital, as between the atoms. Most metals' empty p shells aren't projected on, so their neighbours' counts and shares take in part of that weight.", "The empty d shell of Cs isn't projected on, so the other atoms' shares take in part of that weight.", "These states are calculated without spin–orbit coupling, which would split Cs 5p.", "The remaining notes are on the crystal's structure and ground state.", "In a chromate or an alkali metal's vanadate, the gap in r²SCAN can be too wide, as four were by 15 to 23% in our tests."], "caution": "The crystal's structure or ground state is in some doubt; see the notes after the results.", "values": {"filled_shells": {"Cs 5p": {"electrons_per_atom": 5.9, "centre_eV": -5.51, "lower_mark_eV": -5.7, "upper_mark_eV": -4.0}, "Ga 4s": {"electrons_per_atom": 0.4, "centre_eV": -6.62, "lower_mark_eV": -6.7, "upper_mark_eV": -5.9}, "Ga 4p": {"electrons_per_atom": 0.7, "centre_eV": -4.59, "lower_mark_eV": -5.3, "upper_mark_eV": -2.2}, "Cr 3d": {"electrons_per_atom": 3.9, "centre_eV": -3.72, "lower_mark_eV": -5.2, "upper_mark_eV": -2.8}, "O 2p": {"electrons_per_atom": 4.7, "centre_eV": -2.22, "lower_mark_eV": -4.8, "upper_mark_eV": -0.4}}, "shares_within_0.3_eV_of_the_valence_band_top_percent": {"O 2p": 99, "the rest": 1}, "shares_within_0.3_eV_of_the_conduction_band_bottom_percent": {"Cr 3d": 53, "O 2p": 39, "Ga 4p": 1, "Ga 4s": 1, "the rest": 6}, "shares_of_the_highest_filled_state_percent": {"O 2p": 100}, "shares_of_the_lowest_empty_state_percent": {"Cr 3d": 52, "O 2p": 36, "Ga 4s": 3, "the rest": 8}}, "structure": {"cell": {"a": 5.42, "c": 8.063}, "sites": [["Cs", "1a", 0, 0, 0], ["Ga", "1b", 0, 0, 0.5], ["Cr", "2d", "1/3", "2/3", 0.2923], ["O", "2d", "1/3", "2/3", 0.0939], ["O", "6i", 0.1664, 0.8336, 0.3558]], "relaxed_in": "r²SCAN", "starting_structure": "a guess, made by putting other elements into a known structure and scaling its cell"}, "ground_state": {"method": "r²SCAN", "program": "our DFT code", "energy_above_hull_meV_per_atom": 8, "magnetic_order": "none"}, "notes_on_the_results": {"notes": ["The highest energy at which Cs 5p holds most of the states is −5.47 eV, and the next band begins 0.30 eV above that.", "The remaining notes are on the crystal's structure and ground state.", "The crystal's relaxation moved far from the starting structure.", "The crystal lies 8 meV per atom above another structure of this formula, one from Alexandria in space group P-3."]}, "run_times": {"this_property": ["Our DFT code, r²SCAN single point with density of states (12 atoms, 108 k-points, 1,008-point k-mesh for the density of states): 13 s on 16 vCPUs (Intel Xeon)."]}}